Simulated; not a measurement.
{"formula": "Nb3WSe8", "space_group": "Cm", "property": "band gap", "method": {"name": "HSE06, without phonons or spin–orbit coupling", "program": "dft", "known_error": "In our one test on a magnet of a 4d or 5d metal HSE06's gap was about 2 eV wider than the measured one, and in 44 magnetic insulators of 3d metals it missed by 0.7 eV on average."}, "notes": ["Whether the gap is direct is judged in the zone of the magnetic cell, which is twice as large as the crystal's primitive cell and folds its bands.", "HSE06 with spin–orbit coupling isn't set up here for magnets.", "Spin–orbit coupling, which is left out, may change this gap.", "An atomic sphere holds only a third to three quarters of a 4d or 5d ion's spin.", "The remaining notes are on the crystal's structure and ground state.", "r²SCAN+rVV10 can give a metal moments that are too large, or that the real one lacks, and can choose the wrong order."], "caution": "Some of these results are doubtful; see the notes after them.", "structure": {"cell": {"a": 25.885, "b": 3.423, "c": 5.935, "beta": 94.3}, "sites": [["Nb", "2a", 0, 0, 0], ["Nb", "2a", 0.2501, 0, 0.7396], ["Nb", "2a", 0.4998, 0, 0.5026], ["W", "2a", 0.7502, 0, 0.2614], ["Se", "2a", 0.0649, 0, 0.3554], ["Se", "2a", 0.1878, 0, 0.0678], ["Se", "2a", 0.3126, 0, 0.1087], ["Se", "2a", 0.4346, 0, 0.8126], ["Se", "2a", 0.5656, 0, 0.8553], ["Se", "2a", 0.6848, 0, 0.5579], ["Se", "2a", 0.8157, 0, 0.6009], ["Se", "2a", 0.9351, 0, 0.3126]], "relaxed_in": "r²SCAN+rVV10", "starting_structure": "a calculated one from the Alexandria database"}, "values": {"band_gap_eV": 0.24, "gap_type": "indirect", "least_direct_gap_eV": 0.48, "band_gap_with_spin_orbit_eV": null, "sizes_of_the_largest_moments_within_atomic_spheres_μB": {"Nb": 0.56, "W": 0.24}}, "ground_state": {"method": "r²SCAN+rVV10", "program": "dft", "energy_above_hull_meV_per_atom": 12, "band_gap_eV": 0.0, "band_gap_with_spin_orbit_eV": 0.0, "magnetic_order": "antiferromagnetic"}, "notes_on_the_results": {"notes": ["HSE06 can hold up moments and open a false gap in a compound of a 4d or 5d metal that is really a metal, as many ruthenates and molybdates are.", "The remaining notes are on the crystal's structure and ground state.", "The ground state's bands, in r²SCAN+rVV10, touch or overlap only slightly, and that functional can close a real gap."]}, "run_times": {"this_property": ["HSE06 single point with band energies, 2 runs (24 atoms, 40 k-points, spin-polarised): 3.7 min (bands at 5 k-points) and 4.0 min (bands at 7 k-points) on 32 vCPUs (Intel Xeon).", "PBEsol+U single point (24 atoms, 10 k-points, spin-polarised): 12 s on 4 vCPUs (AMD EPYC).", "HSE06 single point (24 atoms, 40 k-points, spin-polarised): 2.3 min on 32 vCPUs (Intel Xeon).", "Together these used 5.4 vCPU-hours."]}}